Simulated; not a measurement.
{"formula": "MgHf2Zn2", "space_group": "P4/mbm", "property": "plasma frequency and Fermi velocity", "method": {"name": "r²SCAN", "program": "The DFT code and BoltzTraP2 26.3.1", "known_error": "In our tests on 28 metals, its plasma frequencies missed the measured ones by 13% in the median and were mostly too high, most of all in the magnets Fe and FeSn, at 1.7 and 2.6 times the measured."}, "notes": ["BoltzTraP2 interpolated the bands from 285 irreducible k-points. The sums over the Fermi surface are at 300 K, without spin–orbit coupling. The plasma frequency is Drude's, unscreened. All electrons are taken to have one mean free path λ, which isn't calculated. Correlations that make electrons heavier are left out."], "caution": "The crystal's structure or ground state is in some doubt; see the notes after the results.", "structure": {"cell": {"a": 7.269, "c": 3.505}, "sites": [["Mg", "2a", 0, 0, 0], ["Hf", "4h", 0.1727, 0.6727, 0.5], ["Zn", "4g", 0.375, 0.875, 0]], "relaxed_in": "r²SCAN", "starting_structure": "a calculated one from the Alexandria database"}, "values": {"plasma_frequency_eV": 2.95, "rms_fermi_velocity_1e5_m_per_s": 2.98, "resistivity_times_mean_free_path_1e-16_ohm_m2": 18.9, "lowest_plasma_frequency_eV": 2.85, "highest_plasma_frequency_eV": 3.12, "resistivity_times_mean_free_path_along_best_axis_1e-16_ohm_m2": 18.9, "resistivity_times_mean_free_path_along_worst_axis_1e-16_ohm_m2": 18.9}, "ground_state": {"method": "r²SCAN", "program": "dft", "energy_above_hull_meV_per_atom": 58, "magnetic_order": "none"}, "notes_on_the_results": {"notes": ["The plasma frequency is 2.85 eV in the ab plane and 3.12 along c, with a root mean square of 2.95. On their own k-mesh, these sums have 0.69 states per eV and atom at the Fermi level.", "The remaining notes are on the crystal's structure and ground state.", "Started from a learned potential's guess instead, DFT relaxes the crystal into another form, with space group P4/mbm and 18.50 Å³ per atom, which is 13 meV per atom lower, and which the energy above the hull doesn't count."]}, "run_times": {"this_property": ["r²SCAN single point with band energies (10 atoms, 224 k-points, bands at 54 k-points): 13 s on 4 vCPUs (Intel Xeon).", "r²SCAN single point with band energies, 4 runs (10 atoms, 224 k-points): from 13 s (bands at 126 k-points) to 26 s (bands at 320 k-points) on 16 vCPUs, summing to 67 s.", "BoltzTraP2, band interpolation and Boltzmann transport, 3 runs (10 atoms, 6 bands): from 3 s (54 irreducible k-points) to 3 s (285 irreducible k-points) on 4 vCPUs (Intel Xeon), summing to 9 s.", "Together these used 19 vCPU-minutes."]}}